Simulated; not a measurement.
{"fragment": "CH2OH", "formula": "CH3O", "covered_by": "(MeCp)*, 3 in the cell, or 1.9 a nm²", "abbreviations": {"MeCp": "methylcyclopentadienyl, C6H7"}, "face": "Ru(0001)", "about": "Part of a network of reactions for the thermal atomic layer deposition of Ru on itself. The slab was cut from the crystal at rev-vdW-DF2's lattice (a = 2.711, c = 4.276 Å), and is 6.4 Å thick, with its lowest 50% of atoms held. In rev-vdW-DF2's tests of this slab with Cl, CO and an adatom, a finer k-mesh than the energies' moved an energy of adsorption by up to 0.01 eV (0.5%), a wider cell (where the site was the same) by 0.01 eV (0.6%), and more held layers by 0.07 eV (3.3%), where the percentages are of those energies' mean size.", "method": "Plane-wave PAW DFT in our DFT code. rev-vdW-DF2 made the structures and vibrations, from starts that learned potentials proposed, and r²SCAN+rVV10, optB88-vdW and RPBE are single points on those structures. optB88-vdW is close kin to rev-vdW-DF2, so their agreement shows little. RPBE has no dispersion, so it binds large fragments too weakly, to the slab and to each other. A star marks what is adsorbed. Energies are electronic, with no zero-point energy unless they say so. PET-MAD ran with D3 dispersion. The slab is Ru100, with its lowest 50 atoms held, in a cell of 1.59 nm² by 22.5 Å, with a dipole correction. Its k-mesh is 2×2 shifted for structures and 3×3 shifted for energies, which are extrapolated from a Gaussian smearing of 0.2 eV. Each energy had a search for lower electronic states. rev-vdW-DF2's also tested for a magnet, and the other methods have spin only where it found one. In a bond or a structure the slab's atoms are marked (s) and the layer's (l), and z is from the slab's highest atom under the layer alone. Atoms count as bonded within 1.22 times the sum of their covalent radii plus 0.1 Å, and hollows of different stacking aren't told apart. Wavenumbers are with the slab held still, so by the reduced mass the stretch of a bond to one of its atoms is too low, by up to about half where that atom is much the lighter. The layer is held still too, so the stretch of a heavy atom's bond to one of its light atoms can be several times too low. The layer's copies are spectators, and whatever the equation names is added to them. Every structure has that same count, which stay whole on the slab but are arranged anew, and its energy is taken against the layer alone, as its own search arranged it, which needn't be the lowest way. What is added can squeeze the spectators into the rest of a small cell, which can cost more than on a wide face at this coverage. Only a metal atom that is added, bare or in a complex, may bond to spectators, and not if one of its ligands is their like. Any other bond to one counts as another species, and so as another step. Whether such a layer would form, or last at a process's temperature, isn't tested here.", "the_layer_alone_in_rev-vdW-DF2": {"copies_by_their_bonds": {"C to 1 Ru (×5)": 2, "C to 1 Ru (×4); C to 2 Ru": 1}}, "known_errors": ["Against 9 binding energies of H, O and small molecules on Ru, Rh and Ir, derived from measurements, the mean absolute error was 0.33 eV (29% of the mean size) in rev-vdW-DF2, 0.49 (43%) in r²SCAN+rVV10, 0.33 (29%) in optB88-vdW and 0.29 (25%) in RPBE. In rev-vdW-DF2, all of them were too strong. RPBE's error is mostly that of NH₃ and two alkanes, which it binds too weakly or not at all. In rev-vdW-DF2, 7 differences between them of over 0.2 eV (0.61 on average) were 25% off, and 100% had the right sign. So rev-vdW-DF2 missed our pass mark (0.2 eV and 25%, with differences under 50% off and 85% right in sign). Trends between faces are barely tested. No measured case had a halogen, a precursor or a large ligand, or was on Mo or a compound.", "That check is of clean faces. Among spectators only two values were checked, water's binding among O on Ru and CO's barrier to burning among O on Rh (with 0.44 of a layer, against the measured 0.5), and the mean absolute error was 0.18 eV (20% of the mean size) in rev-vdW-DF2, 0.33 (37%) in r²SCAN+rVV10, 0.18 (21%) in optB88-vdW and 0.27 (30%) in RPBE. These are too few for a pass.", "A lower arrangement may exist. A fragment that is no step's reactant has seldom had such a start.", "Of 161 random states and tops on covered faces, a search twice as long from another seed found one lower by over 0.1 eV for 29 (18%), by 1.12 eV at most, and only a higher one for 25. It found one for 1 of the 2 that had none.", "In 14 random cases with no spin in the narrower cells, VASP's r²SCAN+rVV10 gave the saddles' heights over their two ends within 0.008 eV of this program's on average (1.0% of their mean size), and 0.04 eV at worst."], "search": "The learned potential PET-MAD relaxed 73 starts, and then 32 changes to the lowest. Some were set aside, as it bonded to a spectator (9 starts); a spectator broke up (7 starts). Another learned potential relaxed the lowest again. DFT relaxed 4 of the proposed structures.", "reaction": "CH4(g) + H2O(g) → CH2OH* + 1.5 H2(g)", "its_energy_eV": {"covered": {"rev-vdW-DF2": 0.88, "r²SCAN+rVV10": 0.87, "optB88-vdW": 0.84, "RPBE": 1.89, "range": "1.05 eV, 94% of their mean size (0.04 eV without RPBE)", "signs": "agree"}, "clean": {"rev-vdW-DF2": 0.78, "r²SCAN+rVV10": 0.74, "optB88-vdW": 0.83, "RPBE": 1.71}}, "rise_from_the_clean_face_eV": {"rev-vdW-DF2": 0.1, "r²SCAN+rVV10": 0.13, "optB88-vdW": 0.02, "RPBE": 0.18, "range": "0.16 eV, 149% of their mean size (0.11 eV without RPBE)", "signs": "too near zero to tell"}, "in_rev-vdW-DF2": {"bonded": "C to 1 Ru; O to 1 Ru", "bonded_on_the_clean_face": "C to 2 Ru; H to 1 Ru; O to 1 Ru", "bonds_to_the_slab_Å": {"C1–Ru(s)": [2.13], "O4–Ru(s)": [2.25]}, "own_bonds_Å": {"C1–H2": 1.1, "C1–H3": 1.1, "C1–O4": 1.49, "O4–H5": 0.98}, "bader_charge_e": -0.3, "bader_charges_e": {"C1": 0.18, "H2": 0.0, "H3": 0.0, "O4": -1.03, "H5": 0.55}, "work_function_eV": {"the_layer_alone": 3.84, "with_it": 3.76}, "wavenumbers_cm-1": "119 161 164 300 472 515 592 780 1056 1134 1258 1392 2923 2987 3485", "to_the_nearest_spectators_Å": ["H3–H(l) 2.17", "C1–H(l) 2.80", "O4–H(l) 2.92"], "structure_Å": "C1 0.00 0.00 1.97; H2 0.63 -0.75 2.47; H3 -0.93 0.12 2.55; O4 0.70 1.31 2.08; H5 1.65 1.13 2.25; Ru(s) -0.40 -0.47 -0.06; Ru(s) 0.92 1.81 -0.10; H(l) -2.56 1.52 2.27; H(l) -1.35 -2.38 2.55; H(l) -1.20 3.49 2.50"}, "notes": ["Some of the clean face's values are from a cell of another width."], "run_times": ["a search for a fragment's layers with the learned potential PET-MAD (217 atoms): 6,153 s on 16 vCPUs (AMD EPYC).", "anneals by molecular dynamics, and relaxations with a learned potential, and not DFT (139 atoms): 61 s on one shared H100.", "relaxations with a learned potential, and not DFT, 2 runs (139 to 144 atoms): 2 s each on one shared H100.", "rev-vdW-DF2 relaxation of a slab in our DFT code, 8 runs (139 to 144 atoms): 289 to 861 s each on 16 vCPUs (AMD EPYC, Intel Xeon).", "rev-vdW-DF2 single point on a slab in our DFT code, with a search for lower electronic states, 5 runs (139 to 144 atoms): 71 to 1,848 s each on 16 vCPUs (AMD EPYC, Intel Xeon).", "a search for a fragment's poses with the learned potential PET-MAD (105 atoms): 283 s on 16 vCPUs (Intel Xeon).", "a search for a fragment's poses among spectators with the learned potential PET-MAD (144 atoms): 474 s on 16 vCPUs (AMD EPYC).", "r²SCAN+rVV10 single point on a slab in our DFT code, with a search for lower electronic states, 2 runs (139 to 144 atoms): 377 to 540 s each on 16 vCPUs (AMD EPYC, Intel Xeon).", "optB88-vdW single point on a slab in our DFT code, with a search for lower electronic states, 2 runs (139 to 144 atoms): 116 to 137 s each on 16 vCPUs (AMD EPYC, Intel Xeon).", "RPBE single point on a slab in our DFT code, with a search for lower electronic states, 2 runs (139 to 144 atoms): 64 to 87 s each on 16 vCPUs (AMD EPYC).", "rev-vdW-DF2 force constants of an adsorbate by finite differences in our DFT code (144 atoms): 3,175 s on 16 vCPUs (Intel Xeon)."]}